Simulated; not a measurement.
{"material": "HfO2 with Sc on 6.25% of the cation sites and compensating vacancies on 1.56% of the O sites, as a (001) film at -3% biaxial strain", "series": ["Fluorite oxides with 2 Sc on cation sites and 1 anion vacancy, in a cell of 32 formula units, as a (001) film at -3% strain: the host changes", "HfO2 with 2 X on cation sites and 1 anion vacancy, in a cell of 32 formula units, as a (001) film at -3% strain: the element X changes", "HfO2 with 2 Sc on cation sites and 1 anion vacancy, in a cell of 32 formula units, as a (001) film: the strain changes"], "method": "Plane-wave PAW DFT in our DFT code, with static nuclei, in a neutral periodic cell of 32 formula units, Hf30Sc2O63. Structures were searched with the learned potential PET-MAD, which also proposed the steps, and relaxed on r²SCAN+rVV10's forces at the k-point (¼, ¼, ¼). Values in r²SCAN, PBEsol and LDA are each relaxed again in that functional, on its own lattice, and HSE06's are single points on the r²SCAN+rVV10 structures. Energies, gaps and charges are taken on four k-points that include Γ, after a search for lower electronic states, which also tries spin in the main method, and in the others if the gap is narrow. A gap is between the last filled and the first empty level there, a defect's included. The smooth cutoff is centred at 570 eV, or 510 eV in HSE06. The film is a bulk cell with no surfaces, whose plane is held at this strain from the same composition's stress-free polar phase (positive is tensile). It can stretch and shear out of that plane. The polar phase's long axis is a, its polar and spacer layers alternate along b, and its polar axis is c. Space groups are those of the pure oxides. The starting state was tested for a plateau by relaxing its atoms further, towards 0.001 eV/Å, and then its cell if they moved, and any fall of over 0.5 meV per formula unit was kept. The reversed states and any minimum on a route weren't tested so. The cations are in one fixed quasi-random arrangement. Coordinations are Hoppe's effective ones, with their weighted bond lengths. The dopants' and vacancies' sites aren't searched again in the reversed state, so it can differ in energy. Uniform reversal is a climbing elastic band on which the rows of anions along c are held in step, as is the ions' net shift along a and b. The atoms are otherwise free. A barrier is its top over the starting state. That top wasn't tested for a second unstable direction, so a lower way may lie beside it. The polarisation is half the charge that a reversal moves along c, by Berry phases. Those phases, and the images' and the reversed state's energies, are at (¼, ¼, ¼). The steepest slope is the field along c at which the band's own path would run downhill throughout. Nothing is relaxed in a field, so it only estimates the intrinsic coercive field. Real films switch by nuclei and moving walls, at lower fields. The free path holds no atoms, and its barrier depends on the cell's size. It was searched with PET-MAD, on which its way between the saddles rests. The other methods have only the saddle that is highest in the main one.", "known_errors": ["The checks against measurements give mean differences, for r²SCAN+rVV10 unless another method is named. Our marks were set beforehand. A value's is in brackets, and changes between compositions or stresses have to be within 50% of their size, with 80% going the right way.", "The polarisation by the tetragonal route, against spontaneous ones inferred from Y-doped HfO2 films: 12% off on 3 values (mark 20%). This met our marks.", "That polarisation, against √3 times the remanent one of (111) HfO2 films with Ce, Y or Zr: 2.1 times as large on 5 values (mark 20%); the changes are 46% off; 2 of 2 go the right way. This missed our marks. A remanent value counts only the part of a film that is polar and switches.", "The steepest slope of a uniform reversal's energy against its polarisation, on the route where it's least, against the coercive fields along c of (111) HfO2 films with Ce, Y or Zr: 7.7 times as large on 5 values (mark 50%). This missed our marks. Films switch by nuclei and moving walls.", "Barriers have no measured values. Other dopants weren't checked, nor the effects of vacancies or strain.", "VASP's r²SCAN+rVV10 differs by 4% on 22 barriers (of 74 meV per formula unit on average).", "In undoped crystals, on 24 barriers (of 106 meV per formula unit on average), the differences from the RPA are 5% for r²SCAN+rVV10, 7% for r²SCAN, 5% for PBEsol, 9% for LDA and 12% for HSE06.", "The free path is searched twice, the second time harder, and the lower sound one is kept. ", "Our DFT code warns that the Berry phases' mesh is coarse, but 2×2×4 k-points changed 15 polarisations by 0.3% at most.", "Another quasi-random arrangement of the dopants changed 48 uniform barriers by 11% on average, and 37 meV per formula unit at most."], "doubts": ["Some of these results are doubtful; see the notes after them."], "starting_state": {"r²SCAN+rVV10": {"a_b_c_A": [5.067, 4.868, 5.159], "angles_deg": [89.8, 89.8, 90.0], "volume_per_cation_site_A3": 31.82, "by_element": {"Sc": {"coordination": 6.2, "bond_A": 2.107, "bader_charge_e": 2.1}, "Hf": {"coordination": 6.7, "bond_A": 2.104, "bader_charge_e": 2.72}, "O": {"coordination": 3.4, "bond_A": 2.102, "bader_charge_e": -1.36}}, "mean_anion_shifts_from_fluorite_A": {"tetragonal_along_a": 0.324, "polar_along_c": 0.292, "antipolar_along_c": 0.295}, "mean_stress_in_the_plane_GPa": -15.8}, "gap_eV": {"r²SCAN+rVV10": 3.82, "HSE06": 4.98}}, "uniform_reversal": {"by the tetragonal structure": {"motion": "The threefold oxygens go back through their fluorite sites, and the same layers end polar.", "barrier_meV_per_formula_unit": {"r²SCAN+rVV10": 68.1, "r²SCAN": 69.2, "PBEsol": 62.1, "HSE06": 60.3}, "polarisation_uC_per_cm2": {"r²SCAN+rVV10": 59.0, "r²SCAN": 57.7, "PBEsol": 59.2, "LDA": 60.5}, "steepest_slope_as_a_field_there_and_back_MV_per_cm": {"r²SCAN+rVV10": [16.4, 15.8], "r²SCAN": [16.7, 16.0], "PBEsol": [15.0, 14.6]}, "reversed_state's_energy_meV_per_formula_unit": {"r²SCAN+rVV10": 7.0, "r²SCAN": 7.0, "PBEsol": 6.4, "LDA": 6.4}, "no_field": "In LDA the band takes another way, or is too irregular for one.", "r²SCAN+rVV10": {"tetragonal_minimum": "yes", "anions'_mean_travel_against_the_cations_A": 0.58, "effective_charge_of_an_anion_over_that_travel_e": -2.05, "images": {"charge_switched_uC_per_cm2": [0.0, 7.1, 14.4, 22.5, 31.7, 43.4, 58.0, 73.5, 86.6, 95.3, 103.5, 110.9, 118.0], "energy_meV_per_formula_unit": [0.0, 9.7, 32.6, 55.1, 64.5, 55.1, 43.8, 56.5, 67.9, 60.5, 39.6, 17.0, 7.0], "largest_force_left_eV_per_A": 0.03}}, "top": {"r²SCAN+rVV10": {"a_b_c_A": [5.067, 4.868, 5.142], "angles_deg": [90.2, 90.2, 90.0], "volume_per_cation_site_A3": 31.71, "by_element": {"Sc": {"coordination": 6.3, "bond_A": 2.108, "bader_charge_e": 2.11}, "Hf": {"coordination": 6.6, "bond_A": 2.108, "bader_charge_e": 2.73}, "O": {"coordination": 3.4, "bond_A": 2.108, "bader_charge_e": -1.37}}, "mean_anion_shifts_from_fluorite_A": {"tetragonal_along_a": 0.247, "polar_along_c": -0.123, "antipolar_along_c": -0.093}, "mean_stress_in_the_plane_GPa": -16.3}, "gap_eV": {"r²SCAN+rVV10": 4.52, "HSE06": 5.68}}}, "with the layers changing roles": {"motion": "The spacer layers turn polar as the polar ones turn into spacers. Halfway is the Pbcn structure, or the tetragonal one where the antipolar shift vanishes.", "barrier_meV_per_formula_unit": {"r²SCAN+rVV10": 75.1, "r²SCAN": 75.6, "PBEsol": 68.3, "LDA": 64.0, "HSE06": 67.5}, "polarisation_uC_per_cm2": {"r²SCAN+rVV10": 58.8, "r²SCAN": 57.4, "PBEsol": 58.7, "LDA": 60.1}, "steepest_slope_as_a_field_there_and_back_MV_per_cm": {"r²SCAN+rVV10": [16.3, 15.6], "r²SCAN": [16.4, 15.5], "PBEsol": [15.1, 14.1], "LDA": [14.6, 13.7]}, "reversed_state's_energy_meV_per_formula_unit": {"r²SCAN+rVV10": 19.8, "r²SCAN": 19.7, "PBEsol": 19.9, "LDA": 20.7}, "antipolar_shift_near_halfway_A": {"r²SCAN+rVV10": 0.0, "r²SCAN": 0.0, "PBEsol": 0.0, "LDA": 0.0}, "r²SCAN+rVV10": {"anions'_mean_travel_against_the_cations_A": 0.577, "effective_charge_of_an_anion_over_that_travel_e": -2.05, "images": {"charge_switched_uC_per_cm2": [0.0, 9.6, 20.2, 32.1, 42.0, 50.7, 58.4, 67.7, 78.4, 88.7, 98.9, 108.2, 117.5], "energy_meV_per_formula_unit": [0.0, 16.4, 49.3, 65.0, 58.6, 49.4, 45.9, 51.5, 66.9, 75.0, 63.1, 35.6, 19.8], "largest_force_left_eV_per_A": 0.05}}, "top": {"r²SCAN+rVV10": {"a_b_c_A": [5.067, 4.868, 5.144], "angles_deg": [90.5, 90.5, 90.0], "volume_per_cation_site_A3": 31.72, "by_element": {"Sc": {"coordination": 6.3, "bond_A": 2.108, "bader_charge_e": 2.11}, "Hf": {"coordination": 6.6, "bond_A": 2.106, "bader_charge_e": 2.73}, "O": {"coordination": 3.4, "bond_A": 2.106, "bader_charge_e": -1.36}}, "mean_anion_shifts_from_fluorite_A": {"tetragonal_along_a": 0.252, "polar_along_c": -0.132, "antipolar_along_c": 0.108}, "mean_stress_in_the_plane_GPa": -16.7}, "gap_eV": {"r²SCAN+rVV10": 4.46, "HSE06": 5.61}}}, "across the cation planes": {"motion": "The threefold oxygens go on through a plane of cations, by the Pbcm structure. That moves charge the opposite way to the other two routes.", "barrier_meV_per_formula_unit": {"r²SCAN+rVV10": 124.9, "r²SCAN": 132.8, "PBEsol": 121.6, "LDA": 121.6, "HSE06": 138.9}, "polarisation_uC_per_cm2": {"r²SCAN+rVV10": 66.2, "r²SCAN": 66.9, "PBEsol": 66.2, "LDA": 67.1}, "steepest_slope_as_a_field_there_and_back_MV_per_cm": {"r²SCAN+rVV10": [20.3, 21.1], "r²SCAN": [20.7, 21.8], "PBEsol": [19.9, 21.5], "LDA": [22.1, 23.1]}, "reversed_state's_energy_meV_per_formula_unit": {"r²SCAN+rVV10": 1.6, "r²SCAN": 1.6, "PBEsol": 1.6, "LDA": 1.6}, "r²SCAN+rVV10": {"anions'_mean_travel_against_the_cations_A": 0.686, "effective_charge_of_an_anion_over_that_travel_e": -1.95, "images": {"charge_switched_uC_per_cm2": [0.0, 7.8, 19.0, 32.5, 48.8, 64.3, 87.9, 100.9, 113.1, 124.1, 132.4], "energy_meV_per_formula_unit": [0.0, 11.3, 52.1, 100.8, 124.6, 93.3, 118.6, 100.7, 55.3, 14.2, 1.6], "largest_force_left_eV_per_A": 0.05}}, "top": {"r²SCAN+rVV10": {"a_b_c_A": [5.067, 4.868, 5.159], "angles_deg": [89.5, 89.8, 90.0], "volume_per_cation_site_A3": 31.82, "by_element": {"Sc": {"coordination": 5.4, "bond_A": 2.075, "bader_charge_e": 2.09}, "Hf": {"coordination": 6.3, "bond_A": 2.1, "bader_charge_e": 2.71}, "O": {"coordination": 3.2, "bond_A": 2.09, "bader_charge_e": -1.36}}, "mean_anion_shifts_from_fluorite_A": {"tetragonal_along_a": 0.372, "polar_along_c": 0.549, "antipolar_along_c": 0.56}, "mean_stress_in_the_plane_GPa": -10.2}, "gap_eV": {"r²SCAN+rVV10": 3.63, "HSE06": 4.79}}}}, "easiest_uniform_route": {"r²SCAN+rVV10": "by the tetragonal structure", "r²SCAN": "by the tetragonal structure", "PBEsol": "by the tetragonal structure", "HSE06": "by the tetragonal structure"}, "lowest_free_path_found": {"search": "PET-MAD relaxed 14 paths, towards 3 reversed states. The one that was kept, by its r²SCAN+rVV10 top, began as the route across the cation planes, taken by single rows of oxygen. It has 4 high summits in PET-MAD, of which r²SCAN+rVV10 refined 2.", "barrier_meV_per_formula_unit": {"r²SCAN+rVV10": 26.3, "r²SCAN": 25.4, "PBEsol": 24.2, "LDA": 27.6, "HSE06": 27.4}, "PET-MAD": {"deepest_well_on_the_way_under_both_polar_states_meV_per_formula_unit": 55}, "r²SCAN+rVV10": {"barrier_eV_per_cell": 0.84, "barrier_over_the_lowest_uniform_one": 0.39, "rows_of_oxygen_at_the_top": {"under a fifth of the way": 0, "on their way": 3, "over four fifths of the way": 5}}, "top": {"r²SCAN+rVV10": {"a_b_c_A": [5.067, 4.868, 5.187], "angles_deg": [92.4, 90.1, 90.0], "volume_per_cation_site_A3": 31.96, "by_element": {"Sc": {"coordination": 6.3, "bond_A": 2.109, "bader_charge_e": 2.1}, "Hf": {"coordination": 6.6, "bond_A": 2.099, "bader_charge_e": 2.71}, "O": {"coordination": 3.3, "bond_A": 2.096, "bader_charge_e": -1.36}}, "mean_anion_shifts_from_fluorite_A": {"tetragonal_along_a": 0.306, "polar_along_c": 0.869, "antipolar_along_c": 0.862}, "mean_stress_in_the_plane_GPa": -14.7}, "gap_eV": {"r²SCAN+rVV10": 3.96, "HSE06": 5.15}}}, "changes": {"from": "HfO2 with Sc on 6.25% of the cation sites and compensating vacancies on 1.56% of the O sites, as a (001) film at 0% biaxial strain", "the barrier to uniform reversal by the tetragonal structure, in meV per formula unit": {"r²SCAN+rVV10": -2.3, "r²SCAN": -1.6, "PBEsol": -4.3, "HSE06": -6.2, "methods_agree_on_the_sign": "too close to tell among these, but there is no value in LDA"}, "the barrier to uniform reversal with the layers changing roles, in meV per formula unit": {"r²SCAN+rVV10": 4.9, "LDA": -2.1, "HSE06": 2.6, "methods_agree_on_the_sign": "no among these, but there is no value in r²SCAN and PBEsol", "note": "The other case's record lists a doubt on this."}, "the barrier to uniform reversal across the cation planes, in meV per formula unit": {"r²SCAN+rVV10": -43.5, "r²SCAN": -46.7, "PBEsol": -46.2, "LDA": -43.2, "HSE06": -56.0, "methods_agree_on_the_sign": "yes"}, "the barrier on the lowest free path found, in meV per formula unit": {"r²SCAN+rVV10": -6.9, "r²SCAN": -7.2, "PBEsol": -6.0, "LDA": -5.1, "HSE06": -7.0, "methods_agree_on_the_sign": "yes", "note": "The other case's record lists a doubt on this."}, "the polarisation that reverses by the tetragonal structure, in μC/cm²": {"r²SCAN+rVV10": 8.7, "r²SCAN": 9.0, "PBEsol": 8.4, "LDA": 7.5, "methods_agree_on_the_sign": "yes"}, "the polarisation that reverses across the cation planes, in μC/cm²": {"r²SCAN+rVV10": -1.3, "r²SCAN": -1.7, "PBEsol": -1.0, "LDA": 0.1, "methods_agree_on_the_sign": "too close to tell"}}, "r²SCAN+rVV10_structure_at_the_top_by_the_tetragonal_structure": {"cell_A": [[10.135, 0.0, 0.0], [0.0, 9.736, 0.0], [-0.041, -0.036, 10.283]], "fractional_positions": {"Sc": "0.9878 0.0066 0.0314; 0.2486 0.5137 0.2872", "Hf": "0.9938 0.0054 0.5273; 0.0125 0.2497 0.2742; 0.0037 0.2467 0.7782; 0.9948 0.5051 0.0316; 0.9940 0.5021 0.5234; 0.0095 0.7534 0.2714; 0.0091 0.7463 0.7811; 0.2561 0.0056 0.2759; 0.2546 0.9967 0.7721; 0.2335 0.2333 0.0120; 0.2385 0.2477 0.5281; 0.2584 0.5053 0.7800; 0.2433 0.7443 0.0298; 0.2390 0.7429 0.5286; 0.4925 0.0056 0.0260; 0.4913 0.0038 0.5277; 0.5113 0.2427 0.2837; 0.5018 0.2493 0.7779; 0.5095 0.5108 0.0144; 0.4913 0.5036 0.5211; 0.5051 0.7442 0.2729; 0.5069 0.7517 0.7718; 0.7623 0.0064 0.2809; 0.7599 0.0044 0.7773; 0.7388 0.2456 0.0298; 0.7411 0.2448 0.5316; 0.7582 0.5059 0.2783; 0.7617 0.5085 0.7763; 0.7471 0.7546 0.0269; 0.7440 0.7467 0.5253", "O": "0.1387 0.1177 0.1493; 0.1090 0.1181 0.3970; 0.1409 0.1136 0.6475; 0.1074 0.1115 0.8987; 0.1182 0.3693 0.1311; 0.1544 0.3684 0.3894; 0.0858 0.3570 0.6287; 0.1558 0.3567 0.8722; 0.1404 0.6207 0.1512; 0.1055 0.6234 0.4013; 0.1427 0.6109 0.6506; 0.1116 0.6099 0.9010; 0.0965 0.8651 0.1285; 0.1629 0.8657 0.3827; 0.0913 0.8610 0.6324; 0.1661 0.8502 0.8751; 0.3862 0.1554 0.1420; 0.3591 0.1384 0.3990; 0.3903 0.1329 0.6488; 0.3558 0.1267 0.8927; 0.4066 0.3942 0.3656; 0.3419 0.3854 0.6368; 0.3955 0.3763 0.9089; 0.3905 0.6073 0.1487; 0.3598 0.6424 0.4031; 0.3923 0.6305 0.6511; 0.3653 0.6328 0.8994; 0.3455 0.8877 0.1321; 0.4156 0.8968 0.3725; 0.3451 0.8841 0.6291; 0.4105 0.8884 0.8799; 0.6383 0.1128 0.1527; 0.6126 0.1118 0.4048; 0.6388 0.1179 0.6554; 0.6041 0.1253 0.9034; 0.5778 0.3605 0.1315; 0.6600 0.3592 0.3814; 0.5862 0.3597 0.6293; 0.6514 0.3743 0.8854; 0.6473 0.6158 0.1430; 0.6068 0.6118 0.3933; 0.6425 0.6136 0.6432; 0.6150 0.6260 0.8914; 0.5882 0.8571 0.1255; 0.6619 0.8556 0.3747; 0.5940 0.8629 0.6298; 0.6575 0.8715 0.8849; 0.8869 0.1415 0.1509; 0.8614 0.1404 0.4005; 0.8907 0.1362 0.6473; 0.8531 0.1418 0.8966; 0.8434 0.3911 0.1288; 0.9094 0.3933 0.3746; 0.8389 0.3913 0.6301; 0.9088 0.3928 0.8812; 0.8934 0.6362 0.1493; 0.8574 0.6373 0.3979; 0.8938 0.6369 0.6487; 0.8625 0.6377 0.9007; 0.8439 0.8897 0.1361; 0.9122 0.8930 0.3799; 0.8401 0.8935 0.6255; 0.9103 0.8920 0.8778"}}, "notes_on_the_results": {"doubts": ["In LDA the band by the tetragonal structure settled on another way than in r²SCAN+rVV10, so its top (85.3 meV per formula unit) isn't counted as this route's barrier.", "In PET-MAD the free path passes through a structure 55 meV per formula unit below both polar states. The barrier that is given counts from the start, and the climb out of that structure is larger."]}, "run_times": ["tighter r²SCAN+rVV10 relaxations of the phases in our DFT code, 7 runs (95 atoms): 72 to 164 s each on 8 vCPUs (AMD EPYC, Intel Xeon).", "one route's r²SCAN+rVV10 relaxations and elastic bands in our DFT code, with starts and steps from PET-MAD, 3 runs (95 atoms): 700 to 2,364 s each on 8 vCPUs (AMD EPYC, Intel Xeon).", "a search for paths with PET-MAD, and its r²SCAN+rVV10 saddles in our DFT code, 2 runs (95 atoms): 1,104 to 1,982 s each on 16 vCPUs (AMD EPYC).", "r²SCAN+rVV10 single points in our DFT code, with a search for lower electronic states and Bader charges (95 atoms): 2,920 s on 8 vCPUs (AMD EPYC).", "the phases, bands and saddle relaxed again in r²SCAN, in our DFT code, with steps from PET-MAD (95 atoms): 2,613 s on 8 vCPUs (AMD EPYC).", "tighter r²SCAN relaxations of the phases in our DFT code (95 atoms): 417 s on 8 vCPUs (AMD EPYC).", "r²SCAN single points in our DFT code, with a search for lower electronic states (95 atoms): 1,637 s on 8 vCPUs (Intel Xeon).", "the phases, bands and saddle relaxed again in PBEsol, in our DFT code, with steps from PET-MAD (95 atoms): 2,330 s on 8 vCPUs (AMD EPYC).", "tighter PBEsol relaxations of the phases in our DFT code (95 atoms): 343 s on 8 vCPUs (AMD EPYC).", "PBEsol single points in our DFT code, with a search for lower electronic states (95 atoms): 204 s on 8 vCPUs (AMD EPYC).", "the phases, bands and saddle relaxed again in LDA, in our DFT code, with steps from PET-MAD (95 atoms): 2,801 s on 8 vCPUs (AMD EPYC).", "tighter LDA relaxations of the phases in our DFT code (95 atoms): 299 s on 8 vCPUs (AMD EPYC).", "LDA single points in our DFT code, with a search for lower electronic states (95 atoms): 535 s on 8 vCPUs (Intel Xeon).", "HSE06 single points in our DFT code, with a search for lower electronic states (95 atoms): 87 s on one H100.", "r²SCAN+rVV10 single points in our DFT code, with a search for lower electronic states and Berry phases (95 atoms): 3,245 s on 8 vCPUs (AMD EPYC).", "r²SCAN single points in our DFT code, with a search for lower electronic states and Berry phases (95 atoms): 6,049 s on 8 vCPUs (Intel Xeon).", "PBEsol single points in our DFT code, with a search for lower electronic states and Berry phases (95 atoms): 488 s on 8 vCPUs (AMD EPYC).", "LDA single points in our DFT code, with a search for lower electronic states and Berry phases (95 atoms): 925 s on 8 vCPUs (Intel Xeon)."]}